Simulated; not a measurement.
{"formula": "LiBa2ReN4", "space_group": "P2_1/m", "property": "infrared spectrum", "method": {"name": "r²SCAN, from the harmonic vibrations at Γ and the Born charges", "program": "dft", "known_error": "In our tests of r²SCAN on 200 measured infrared and Raman lines of 41 crystals, half of the frequencies were within 1.6% and nine in ten within 7%, soft ones worst, but no intensity was compared with a measurement."}, "notes": ["By symmetry, the optical modes are 15Ag + 9Bg, seen in Raman spectra alone; and 8Au + 13Bu, seen in infrared spectra alone.", "Only a few kinds of bond are examined in naming a mode's motion, so it may also stretch others.", "The lines are at their harmonic, transverse frequencies. Stability away from Γ wasn't calculated. Intensities are areas, averaged over directions and for a mole of the formula as it's written. A relative one has the largest as 100, and is null where symmetry forbids the line. Brackets give the direction of the field that is absorbed. Only the main shares of the kinetic energy are given.", "The values leave out spin–orbit coupling.", "The remaining notes are on the crystal's structure and ground state.", "The gap in r²SCAN is typically 20 to 30% too narrow, by our tests."], "caution": "Some of these results are doubtful; see the notes after them.", "structure": {"cell": {"a": 6.54, "b": 6.002, "c": 7.485, "beta": 109.71}, "sites": [["Li", "2e", 0.15, 0.25, 0.3644], ["Ba", "2e", 0.6912, 0.25, 0.4217], ["Ba", "2e", 0.7647, 0.25, 0.946], ["Re", "2e", 0.2073, 0.25, 0.7861], ["N", "2e", 0.3727, 0.25, 0.0337], ["N", "2e", 0.3793, 0.25, 0.6343], ["N", "4f", 0.032, 0.0077, 0.7347]], "relaxed_in": "r²SCAN", "starting_structure": "a calculated one from the Materials Project"}, "values": {"infrared_active_lines": 21, "strongest_line_cm-1": 826, "its_intensity_km_per_mol": 1583, "total_intensity_km_per_mol": 6494, "highest_polar_longitudinal_frequency_cm-1": 979, "lines": [{"frequency_cm-1": 66, "symmetry": "Au (∥ b)", "relative_intensity": 0, "raman_active": false, "kinetic_energy": "Ba 88%"}, {"frequency_cm-1": 72, "symmetry": "Bg", "relative_intensity": null, "raman_active": true, "kinetic_energy": "Ba 81%"}, {"frequency_cm-1": 73, "symmetry": "Ag", "relative_intensity": null, "raman_active": true, "kinetic_energy": "Ba 94%"}, {"frequency_cm-1": 74, "symmetry": "Ag", "relative_intensity": null, "raman_active": true, "kinetic_energy": "Ba 89%"}, {"frequency_cm-1": 82, "symmetry": "Bu (⊥ b)", "relative_intensity": 3, "raman_active": false, "kinetic_energy": "Ba 90%"}, {"frequency_cm-1": 90, "symmetry": "Ag", "relative_intensity": null, "raman_active": true, "kinetic_energy": "Ba 54%, Re 39%"}, {"frequency_cm-1": 94, "symmetry": "Bg", "relative_intensity": null, "raman_active": true, "kinetic_energy": "Ba 90%"}, {"frequency_cm-1": 112, "symmetry": "Bu (⊥ b)", "relative_intensity": 12, "raman_active": false, "kinetic_energy": "Ba 60%, Re 31%"}, {"frequency_cm-1": 114, "symmetry": "Au (∥ b)", "relative_intensity": 12, "raman_active": false, "kinetic_energy": "Ba 49%, Re 29%, N 21%"}, {"frequency_cm-1": 117, "symmetry": "Bg", "relative_intensity": null, "raman_active": true, "kinetic_energy": "Re 57%, Ba 22%, N 20%", "motion": "shifts ReN₄ groups"}, {"frequency_cm-1": 120, "symmetry": "Ag", "relative_intensity": null, "raman_active": true, "kinetic_energy": "Ba 73%, Re 22%"}, {"frequency_cm-1": 129, "symmetry": "Ag", "relative_intensity": null, "raman_active": true, "kinetic_energy": "Re 53%, Ba 33%", "motion": "shifts ReN₄ groups"}, {"frequency_cm-1": 137, "symmetry": "Bu (⊥ b)", "relative_intensity": 6, "raman_active": false, "kinetic_energy": "Ba 82%"}, {"frequency_cm-1": 149, "symmetry": "Ag", "relative_intensity": null, "raman_active": true, "kinetic_energy": "Ba 47%, Re 40%"}, {"frequency_cm-1": 151, "symmetry": "Bu (⊥ b)", "relative_intensity": 10, "raman_active": false, "kinetic_energy": "Ba 59%, Re 31%"}, {"frequency_cm-1": 167, "symmetry": "Au (∥ b)", "relative_intensity": 3, "raman_active": false, "kinetic_energy": "N 95%", "motion": "turns ReN₄ groups"}, {"frequency_cm-1": 195, "symmetry": "Au (∥ b)", "relative_intensity": 0, "raman_active": false, "kinetic_energy": "N 90%", "motion": "turns ReN₄ groups"}, {"frequency_cm-1": 198, "symmetry": "Bg", "relative_intensity": null, "raman_active": true, "kinetic_energy": "N 97%", "motion": "turns ReN₄ groups"}, {"frequency_cm-1": 217, "symmetry": "Bg", "relative_intensity": null, "raman_active": true, "kinetic_energy": "N 95%", "motion": "turns ReN₄ groups"}, {"frequency_cm-1": 229, "symmetry": "Bu (⊥ b)", "relative_intensity": 0, "raman_active": false, "kinetic_energy": "N 88%", "motion": "turns ReN₄ groups"}, {"frequency_cm-1": 232, "symmetry": "Ag", "relative_intensity": null, "raman_active": true, "kinetic_energy": "N 86%", "motion": "turns ReN₄ groups"}, {"frequency_cm-1": 283, "symmetry": "Ag", "relative_intensity": null, "raman_active": true, "kinetic_energy": "Li 78%, N 16%"}, {"frequency_cm-1": 289, "symmetry": "Bu (⊥ b)", "relative_intensity": 17, "raman_active": false, "kinetic_energy": "Li 84%"}, {"frequency_cm-1": 341, "symmetry": "Au (∥ b)", "relative_intensity": 13, "raman_active": false, "kinetic_energy": "N 85%", "motion": "bends ReN₄ groups"}, {"frequency_cm-1": 357, "symmetry": "Bg", "relative_intensity": null, "raman_active": true, "kinetic_energy": "N 89%", "motion": "bends ReN₄ groups"}, {"frequency_cm-1": 362, "symmetry": "Au (∥ b)", "relative_intensity": 5, "raman_active": false, "kinetic_energy": "N 95%", "motion": "bends ReN₄ groups"}, {"frequency_cm-1": 370, "symmetry": "Bu (⊥ b)", "relative_intensity": 9, "raman_active": false, "kinetic_energy": "N 85%", "motion": "bends ReN₄ groups"}, {"frequency_cm-1": 390, "symmetry": "Ag", "relative_intensity": null, "raman_active": true, "kinetic_energy": "N 85%", "motion": "bends ReN₄ groups"}, {"frequency_cm-1": 396, "symmetry": "Bg", "relative_intensity": null, "raman_active": true, "kinetic_energy": "N 96%", "motion": "bends ReN₄ groups"}, {"frequency_cm-1": 399, "symmetry": "Bu (⊥ b)", "relative_intensity": 14, "raman_active": false, "kinetic_energy": "N 75%", "motion": "bends ReN₄ groups"}, {"frequency_cm-1": 409, "symmetry": "Ag", "relative_intensity": null, "raman_active": true, "kinetic_energy": "N 85%", "motion": "bends ReN₄ groups"}, {"frequency_cm-1": 442, "symmetry": "Ag", "relative_intensity": null, "raman_active": true, "kinetic_energy": "N 94%", "motion": "bends ReN₄ groups"}, {"frequency_cm-1": 450, "symmetry": "Bu (⊥ b)", "relative_intensity": 2, "raman_active": false, "kinetic_energy": "N 97%", "motion": "bends ReN₄ groups"}, {"frequency_cm-1": 492, "symmetry": "Au (∥ b)", "relative_intensity": 9, "raman_active": false, "kinetic_energy": "Li 93%"}, {"frequency_cm-1": 497, "symmetry": "Ag", "relative_intensity": null, "raman_active": true, "kinetic_energy": "Li 84%"}, {"frequency_cm-1": 500, "symmetry": "Bu (⊥ b)", "relative_intensity": 23, "raman_active": false, "kinetic_energy": "Li 84%, N 15%"}, {"frequency_cm-1": 500, "symmetry": "Bg", "relative_intensity": null, "raman_active": true, "kinetic_energy": "Li 91%"}, {"frequency_cm-1": 740, "symmetry": "Bu (⊥ b)", "relative_intensity": 87, "raman_active": false, "kinetic_energy": "N 90%", "motion": "stretches Re–N antisymmetrically"}, {"frequency_cm-1": 746, "symmetry": "Ag", "relative_intensity": null, "raman_active": true, "kinetic_energy": "N 90%", "motion": "stretches Re–N antisymmetrically"}, {"frequency_cm-1": 814, "symmetry": "Ag", "relative_intensity": null, "raman_active": true, "kinetic_energy": "N 90%", "motion": "stretches Re–N antisymmetrically"}, {"frequency_cm-1": 826, "symmetry": "Au (∥ b)", "relative_intensity": 100, "raman_active": false, "kinetic_energy": "N 91%", "motion": "stretches Re–N antisymmetrically"}, {"frequency_cm-1": 827, "symmetry": "Bu (⊥ b)", "relative_intensity": 78, "raman_active": false, "kinetic_energy": "N 92%", "motion": "stretches Re–N antisymmetrically"}, {"frequency_cm-1": 829, "symmetry": "Bg", "relative_intensity": null, "raman_active": true, "kinetic_energy": "N 90%", "motion": "stretches Re–N antisymmetrically"}, {"frequency_cm-1": 969, "symmetry": "Ag", "relative_intensity": null, "raman_active": true, "kinetic_energy": "N 99%", "motion": "stretches Re–N symmetrically"}, {"frequency_cm-1": 974, "symmetry": "Bu (⊥ b)", "relative_intensity": 5, "raman_active": false, "kinetic_energy": "N 98%", "motion": "stretches Re–N symmetrically"}]}, "ground_state": {"method": "r²SCAN", "program": "dft", "energy_above_hull_meV_per_atom": 0, "magnetic_order": "none"}, "notes_on_the_results": {"notes": ["The second strongest line, at 740 cm⁻¹, is 87% as strong as the strongest, so a small error could make them change places.", "The Born charges, as means over directions and each element's atoms, are 1.27 for Li, 2.63 for Ba, 2.65 for Re and −2.30 for N. A line's dipole needn't follow from the mean Born charges, since their principal values run from 2.04 to 3.27 for Ba and from −3.91 to −1.36 for N."]}, "run_times": {"this_property": ["r²SCAN DFPT Γ-point phonons, permittivity and Born charges with their ground state (16 atoms, 60 k-points, further k-points of its own for the field's response): 42 s on 16 vCPUs (AMD EPYC)."]}}